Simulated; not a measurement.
{"material": "amorphous SiO₂/largely crystalline HfO₂ with an oxide layer of Ac, at 3.6×10¹⁴ cations/cm²", "family": "thinner and thicker dipole layers between amorphous silica and largely crystalline hafnia", "design": {"dopant": "Ac", "codopant": null, "share": 50, "cations": 4}, "added_cations_1e14_per_cm2": {"Ac": 3.63}, "method": "Learned potentials made this structure. NEP89 quenched the two films, and PET-MAD relaxed them, and then, with every mass set to 25 u, melted the middle of the stack at 5000 K, held it at 3200 K for 4.5 ps, cooled it to 1400 K in 9 ps and then to 100 K, and relaxed it. r²SCAN at 500 eV (PAW, Γ point, dipole correction) then relaxed it for up to 12 steps, towards 0.12 eV/Å. Atoms tagged 0 stayed where the potentials put them, and those tagged 2 moved as one body. The undoped stacks' and crystalline oxides' values were calculated beforehand in the DFT code, with the same PAW files. A threshold shift is the vacuum step of a blank, which is the same stack with a layer of HfO₂, less this stack's. The blank's layer has as many cations as this one. What HSE06 adds to the blank is taken from a blank with eight. No cell was tested for whether bonds still join the silica to the hafnia.", "check_against_measurements": "At this dose the method failed its check. With La, Al and Y, mean shifts from the blank were 0.165 V off, where predicting no shift gives 0.166, though the three came out in the measured order. From the stack with no layer, which wasn't the check's zero, they were 0.05 V off. The measured values were interpolated or scaled from other doses, and the other elements and quantities are unchecked at this one. No measured shift was compared for Ac.", "limits": "There is no silicon channel, gate metal or fixed charge, and the layer was put at the interface by hand. The potentials have no explicit long-range electrostatics. PET-MAD's energies favour large dipoles more than r²SCAN's do, so it probably exaggerates differences between layers. The slab's free faces can set its gap. The melt's height is fixed by an assumed volume for each oxide, which the added thickness mostly repeats.", "note": "This is one small glass. Its step scatters from glass to glass by 0.6 to 1.2 V, depending on the layer, so only the mean of many is a prediction. A state's shares are as the DFT code divides it among the atoms, and another division would give other shares.", "zero_of_the_shifts": "The blank only adds HfO₂ to HfO₂, which should shift nothing, yet its vacuum step lies 0.21 ± 0.05 V from that of the stack with no layer, for an unknown cause. So the zero of these shifts is unsure by about that much, and those from the blank were mostly more negative than the measured ones.", "threshold_shift_of_all_cells_V": {"mean": -0.321, "standard_error": 0.074, "cells": 128, "mean_from_the_stack_with_no_layer": -0.108}, "r2SCAN": {"vacuum_step_hafnia_less_silica_eV": -1.956, "slab_gap_eV": 3.658, "highest_filled_state_shares": {"Si": 0.02, "O": 0.94, "Hf": 0.0, "Ac": 0.04}, "lowest_empty_state_shares": {"Si": 0.0, "O": 0.4, "Hf": 0.6, "Ac": 0.0}, "threshold_shift_V": 0.131, "largest_force_left_eV_per_angstrom": 0.134, "dopants": {"Ac": {"effective_coordination_number": 5.1, "oxygen_bond_angstrom": 2.487, "share_of_its_oxygens_on_Si": 0.69, "share_of_its_oxygens_on_Hf": 0.5}}, "Si_O_Si_bridges": 41, "oxygens_on_one_Si": 14, "O_O_bonds": 0}, "structure_from_the_learned_potentials": {"cell_angstrom": [10.5, 10.5, 28.0], "elements": "Si O Si O O O O O O Si O O Si O O O Si O O O Si O O O Si O O O O O Si O Si Si Si Si Si Si O O O O O Si Si O O O Si O O Si O Si Si O O Si O Si O O O O Si O O O O O Si O O Hf O O O O O O O O Hf Hf O Hf O O Hf O O O O O O O O O Hf Hf Hf Hf Hf Hf Hf O Hf O O O O O Hf Hf Hf Hf O O O Hf O O O Hf O O O Hf O O O O O Hf Hf O O O O Hf O Hf O O Ac Ac Ac O O O Ac O O O", "tags": "0010100110000100011111110000010100001110001101101101011001100100011011102112212211121121212121122212121112211112112122112222112222121221121212211111111111", "positions_angstrom": [[4.132, 8.754, 5.812], [2.688, 8.373, 5.111], [7.962, 7.906, 14.084], [7.721, 10.191, 6.174], [9.892, 6.684, 11.746], [3.812, 10.216, 6.42], [1.936, 1.716, 5.931], [3.868, 3.411, 9.824], [3.555, 7.688, 9.775], [5.612, 3.394, 6.524], [0.353, 2.418, 8.021], [10.269, 0.332, 6.527], [8.254, 7.881, 8.348], [9.303, 2.787, 10.198], [8.756, 3.938, 7.783], [3.432, 5.638, 8.231], [9.342, 2.672, 8.614], [1.642, 2.247, 10.28], [1.77, 6.783, 12.59], [6.335, 3.429, 10.738], [4.959, 7.153, 10.467], [5.401, 5.675, 9.828], [8.32, 3.242, 12.526], [4.714, 7.048, 12.05], [0.407, 1.832, 6.482], [3.043, 1.366, 8.2], [9.001, 9.326, 8.331], [4.945, 4.82, 6.101], [0.233, 7.231, 5.432], [8.211, 10.405, 17.015], [9.237, 6.753, 5.87], [1.33, 6.413, 9.843], [8.638, 3.799, 6.156], [2.546, 6.866, 8.856], [3.883, 5.871, 6.676], [1.753, 7.31, 5.958], [0.918, 6.146, 11.38], [7.011, 4.081, 12.094], [3.908, 0.995, 10.842], [9.83, 2.774, 5.655], [2.514, 5.866, 5.78], [5.71, 3.415, 8.129], [0.14, 2.12, 12.389], [1.343, 3.022, 11.679], [7.04, 8.724, 5.954], [5.993, 3.85, 13.321], [1.418, 4.356, 15.449], [8.46, 1.379, 8.136], [5.325, 4.065, 9.594], [8.472, 0.7, 11.74], [4.424, 7.41, 6.7], [8.302, 6.912, 11.417], [5.634, 8.903, 5.15], [5.624, 3.632, 14.894], [9.146, 2.129, 11.692], [9.16, 6.843, 7.493], [8.917, 5.226, 5.443], [3.147, 1.957, 9.733], [8.261, 7.334, 9.861], [3.354, 1.25, 6.632], [6.888, 8.104, 7.476], [5.946, 8.379, 10.164], [7.098, 3.296, 5.859], [4.581, 2.198, 6.12], [8.854, 0.055, 7.286], [2.667, 2.934, 12.548], [7.821, 3.299, 17.367], [1.863, 7.658, 7.577], [8.25, 6.755, 17.144], [7.694, 8.104, 12.417], [2.613, 3.189, 15.452], [8.114, 7.74, 5.208], [9.178, 1.494, 22.835], [6.846, 1.427, 17.306], [8.068, 5.115, 19.261], [6.37, 1.491, 22.885], [9.179, 4.996, 22.833], [8.164, 8.527, 19.043], [1.44, 3.242, 21.074], [3.935, 8.492, 22.836], [0.256, 8.464, 18.953], [0.01, 4.754, 18.58], [1.653, 8.517, 17.309], [10.474, 10.24, 22.462], [2.328, 1.716, 14.871], [3.894, 3.164, 18.822], [3.93, 1.498, 22.831], [5.216, 4.759, 18.606], [7.807, 1.493, 21.362], [6.145, 4.871, 15.764], [3.971, 6.741, 20.877], [5.77, 9.974, 17.7], [9.185, 8.494, 22.836], [6.075, 2.21, 15.571], [3.138, 8.462, 19.139], [3.927, 4.996, 22.837], [6.368, 4.992, 22.887], [3.964, 3.249, 20.876], [6.888, 5.246, 17.529], [5.224, 6.742, 22.462], [7.108, 8.586, 17.147], [2.558, 4.994, 21.36], [9.235, 3.14, 18.827], [9.526, 6.811, 18.731], [4.141, 6.614, 18.777], [6.69, 3.243, 21.073], [10.476, 6.743, 22.458], [0.798, 4.535, 11.561], [8.332, 6.36, 14.243], [7.938, 1.426, 19.201], [10.418, 1.636, 18.505], [9.216, 3.241, 20.879], [1.6, 5.09, 17.431], [9.601, 10.292, 18.622], [7.806, 4.993, 21.362], [4.005, 10.391, 18.647], [9.218, 10.241, 20.878], [1.12, 4.993, 22.884], [3.006, 9.99, 17.056], [3.369, 1.071, 12.934], [1.119, 1.492, 22.889], [6.376, 8.494, 22.888], [6.693, 10.242, 21.07], [5.219, 3.243, 22.46], [5.804, 7.152, 17.859], [5.2, 1.775, 18.385], [6.694, 6.744, 21.076], [5.226, 10.241, 22.46], [1.443, 10.243, 21.074], [3.969, 10.239, 20.879], [0.401, 6.703, 17.055], [9.219, 6.744, 20.876], [2.785, 3.298, 17.117], [2.562, 8.494, 21.362], [2.556, 1.493, 21.363], [2.83, 1.472, 19.285], [2.947, 6.627, 17.175], [1.446, 6.744, 21.068], [4.912, 10.344, 13.166], [10.47, 3.241, 22.462], [2.139, 10.115, 13.045], [7.811, 8.493, 21.363], [1.126, 8.491, 22.885], [1.622, 8.331, 15.221], [0.366, 0.003, 14.682], [6.328, 10.309, 11.241], [0.111, 6.441, 14.506], [2.73, 4.994, 19.208], [6.805, 8.426, 15.107], [7.456, 5.576, 11.694], [3.603, 8.153, 13.69], [0.262, 9.935, 16.961], [3.994, 3.748, 14.856], [9.356, 8.714, 14.355]]}, "structure_after_r2SCAN": {"cell_angstrom": [10.5, 10.5, 28.0], "elements": "Si O Si O O O O O O Si O O Si O O O Si O O O Si O O O Si O O O O O Si O Si Si Si Si Si Si O O O O O Si Si O O O Si O O Si O Si Si O O Si O Si O O O O Si O O O O O Si O O Hf O O O O O O O O Hf Hf O Hf O O Hf O O O O O O O O O Hf Hf Hf Hf Hf Hf Hf O Hf O O O O O Hf Hf Hf Hf O O O Hf O O O Hf O O O Hf O O O O O Hf Hf O O O O Hf O Hf O O Ac Ac Ac O O O Ac O O O", "tags": "0010100110000100011111110000010100001110001101101101011001100100011011102112212211121121212121122212121112211112112122112222112222121221121212211111111111", "positions_angstrom": [[4.132, 8.754, 5.812], [2.688, 8.373, 5.111], [7.898, 7.614, 13.982], [7.721, 10.191, 6.174], [9.955, 6.662, 11.726], [3.812, 10.216, 6.42], [1.936, 1.716, 5.931], [3.845, 3.424, 9.811], [3.561, 7.685, 9.763], [5.612, 3.394, 6.524], [0.353, 2.418, 8.021], [10.269, 0.332, 6.527], [8.254, 7.881, 8.348], [9.31, 2.756, 10.198], [8.756, 3.938, 7.783], [3.432, 5.638, 8.231], [9.342, 2.672, 8.614], [1.655, 2.205, 10.292], [1.855, 6.67, 12.538], [6.324, 3.36, 10.685], [5.019, 7.194, 10.37], [5.406, 5.664, 9.816], [8.285, 3.1, 12.496], [4.901, 7.218, 11.97], [0.407, 1.832, 6.482], [3.043, 1.366, 8.2], [9.001, 9.326, 8.331], [4.945, 4.82, 6.101], [0.233, 7.231, 5.432], [8.518, 10.216, 16.714], [9.237, 6.753, 5.87], [1.332, 6.366, 9.804], [8.638, 3.799, 6.156], [2.546, 6.866, 8.856], [3.883, 5.871, 6.676], [1.753, 7.31, 5.958], [0.968, 6.086, 11.342], [7.052, 4.012, 12.003], [3.946, 1.002, 10.835], [9.83, 2.774, 5.655], [2.514, 5.866, 5.78], [5.71, 3.415, 8.129], [0.148, 2.076, 12.382], [1.345, 2.987, 11.681], [7.04, 8.724, 5.954], [6.024, 3.883, 13.239], [1.746, 4.258, 15.194], [8.46, 1.379, 8.136], [5.312, 4.059, 9.584], [8.572, 0.573, 11.722], [4.424, 7.41, 6.7], [8.373, 6.818, 11.348], [5.634, 8.903, 5.15], [5.796, 3.243, 14.708], [9.171, 2.035, 11.662], [9.16, 6.843, 7.493], [8.917, 5.226, 5.443], [3.162, 1.948, 9.736], [8.329, 7.298, 9.83], [3.354, 1.25, 6.632], [6.888, 8.104, 7.476], [6.008, 8.374, 9.931], [7.098, 3.296, 5.859], [4.581, 2.198, 6.12], [8.854, 0.055, 7.286], [2.648, 2.935, 12.58], [8.156, 3.157, 17.064], [1.863, 7.658, 7.577], [8.501, 6.543, 16.865], [7.719, 7.967, 12.349], [2.71, 2.901, 15.243], [8.114, 7.74, 5.208], [9.497, 1.328, 22.549], [7.186, 1.257, 17.012], [8.34, 4.944, 18.983], [6.688, 1.326, 22.599], [9.498, 4.83, 22.547], [8.43, 8.339, 18.783], [1.758, 3.077, 20.788], [4.253, 8.327, 22.55], [0.494, 8.326, 18.679], [0.31, 4.586, 18.316], [1.848, 8.407, 17.004], [10.792, 10.075, 22.176], [2.081, 1.516, 14.785], [4.202, 3.019, 18.517], [4.248, 1.333, 22.545], [5.526, 4.633, 18.488], [8.125, 1.328, 21.076], [5.946, 4.426, 15.788], [4.289, 6.576, 20.59], [6.133, 9.821, 17.567], [9.504, 8.329, 22.55], [6.625, 1.932, 15.189], [3.418, 8.318, 18.898], [4.245, 4.83, 22.551], [6.687, 4.826, 22.601], [4.283, 3.084, 20.59], [7.112, 5.04, 17.272], [5.542, 6.577, 22.176], [7.38, 8.405, 16.887], [2.877, 4.828, 21.074], [9.554, 2.999, 18.546], [9.782, 6.638, 18.447], [4.411, 6.48, 18.494], [7.008, 3.078, 20.787], [10.795, 6.577, 22.172], [0.76, 4.482, 11.537], [8.255, 6.063, 14.087], [8.218, 1.283, 18.912], [10.726, 1.479, 18.372], [9.534, 3.076, 20.593], [1.91, 4.964, 17.16], [9.889, 10.148, 18.35], [8.125, 4.828, 21.076], [4.301, 10.218, 18.32], [9.537, 10.076, 20.592], [1.438, 4.828, 22.598], [3.414, 9.682, 16.702], [3.404, 1.048, 12.921], [1.438, 1.326, 22.603], [6.694, 8.329, 22.602], [7.011, 10.076, 20.784], [5.537, 3.078, 22.174], [6.08, 6.972, 17.591], [5.442, 1.665, 17.885], [7.013, 6.579, 20.79], [5.545, 10.076, 22.174], [1.761, 10.078, 20.788], [4.288, 10.074, 20.593], [0.663, 6.552, 16.859], [9.538, 6.579, 20.59], [3.02, 3.14, 16.871], [2.88, 8.328, 21.076], [2.874, 1.328, 21.077], [3.176, 1.307, 19.004], [3.23, 6.497, 16.887], [1.764, 6.579, 20.782], [4.957, 10.378, 13.202], [10.788, 3.076, 22.176], [2.231, 10.03, 12.937], [8.13, 8.328, 21.077], [1.444, 8.326, 22.599], [1.611, 8.183, 15.014], [0.281, -0.197, 14.346], [6.354, 10.201, 11.255], [0.13, 6.242, 14.363], [3.022, 4.845, 18.925], [6.696, 8.152, 14.948], [7.573, 5.445, 11.514], [3.745, 8.146, 13.72], [0.603, 9.934, 16.747], [4.216, 2.758, 14.599], [9.254, 8.398, 14.448]]}, "run_times": ["melt and quench of 2 cells with the learned potential PET-MAD, 64 runs (154 atoms): 1,925 to 4,629 s each on 4 vCPUs (AMD EPYC, Intel Xeon).", "r²SCAN relaxation, 128 runs (154 atoms): 229 to 1,231 s each on 16 vCPUs (AMD EPYC, Intel Xeon).", "HSE06 single point, 4 runs (154 atoms): 626 to 1,275 s each on 16 vCPUs (AMD EPYC)."]}